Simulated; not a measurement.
{"formula": "Hf2InC", "space_group": "P6_3/mmc", "property": "relaxed structure and ground state", "method": {"name": "MS2", "program": "VASP 6.6.1", "in_general": "The crystal is relaxed with density functional theory in VASP, a plane-wave PAW code, using MS2, a meta-GGA functional, with spin. DFT starts from a learned potential's guess (PET-MAD or PET-OMat) where that lies near the starting structure, and from the starting structure too where the guess goes far. A few collinear magnetic orders are tried wherever a moment survives, and the relaxation keeps the starting symmetry unless such an order lowers it. All this is at 0 K, for perfectly ordered crystals, without zero-point energy, spin–orbit coupling, a Hubbard U or long-range dispersion forces. VASP gives the energies, forces and stresses, and our own optimiser moves the atoms and the cell, with the stress corrected for the finite cutoff. In our tests, runs on one structure settled in states up to 0.17 eV per atom apart, and volumes were up to 8% too small."}, "values": {"volume_Å3_per_atom": 17.25, "density_g_per_cm3": 11.64, "formation_energy_eV_per_atom": -0.73, "band_gap_eV": 0.0, "magnetic_order": "none"}, "structure": {"cell": {"a": 3.292, "c": 14.706}, "sites": [["Hf", "4f", "1/3", "2/3", 0.5825], ["In", "2c", "1/3", "2/3", 0.25], ["C", "2a", 0, 0, 0]], "relaxed_in": "MS2", "starting_structure": "a calculated one from the Materials Project", "before_relaxation": {"space_group": "P6_3/mmc", "cell": {"a": 3.31, "c": 14.773}, "sites": [["Hf", "4f", "1/3", "2/3", 0.5823], ["In", "2c", "1/3", "2/3", 0.25], ["C", "2a", 0, 0, 0]]}}, "notes_on_the_results": {"notes": ["Relaxed Hf₂InC: space group P6_3/mmc, 8 atoms in the primitive cell, 17.25 Å³ per atom, 11.64 g/cm³", "Neighbours: Hf has 3 C at 2.26 Å, 9 Hf (3 at 3.08 and 6 at 3.29 Å) and 3 In at 3.11 Å. In has 6 Hf at 3.11 Å and 6 In at 3.29 Å [anticuboctahedron]. C has 6 Hf at 2.26 Å [CHf₆ octahedron, angles 86 to 94°].", "Formation energy: −0.730 eV per atom, from hcp Hf (space group P6_3/mmc), tetragonal In (space group I4/mmm) and graphite (space group P6_3/mmc).", "Magnetism: no moments. No lower state came from starting with parallel spins.", "Band gap (MS2): none, so it is a metal. The density of states at the Fermi level, averaged over about 0.1 eV, is 0.25 per eV per atom."]}, "run_times": {"this_calculation": ["VASP, MS2 single point, 4 runs (8 atoms): from 1.8 min (300 k-points, light settings) to 5.4 min (300 k-points, spin-polarised, light settings) on 4 vCPUs, summing to 13 min.", "The learned potential PET-OMat, finite-difference Hessian to precondition DFT's relaxation, 2 runs (8 atoms): 8 to 11 s each on 4 vCPUs (AMD EPYC).", "VASP, MS2 relaxation (8 atoms, 162 k-points, 3 steps): 5.4 min on 4 vCPUs (Intel Xeon).", "VASP, MS2 relaxation (8 atoms, 432 k-points, 3 steps): 4.7 min on 16 vCPUs (AMD EPYC).", "VASP, MS2 single point with band energies (8 atoms, 432 k-points, bands at 96 k-points): 2.9 min on 16 vCPUs (AMD EPYC).", "Together these used 3.3 vCPU-hours."]}}